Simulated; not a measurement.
{"formula": "Y4CuIn", "space_group": "P2_1/m", "property": "Bader charges", "method": {"name": "r²SCAN, with Bader's analysis of the density", "program": "our DFT code", "known_error": "In our tests on over 100 crystals, our DFT code's and VASP's mean charges of an element differed by 0.01 e in the median, and by about 0.3 e at most, in perchlorates, where our DFT code's match a calculation with all the electrons."}, "notes": ["Sites are numbered by element in the order of the structure's list, and are given only where an element's atoms differ by 0.05 e or more.", "A Bader charge is not an oxidation state: in a salt it's usually smaller, and in an alloy it also counts how the atoms share the space.", "Our own script averages the atoms' charges, and gives any maximum of the density on a bond between two like atoms of a non-metal or metalloid to those atoms.", "Electrons between the atoms, as in an electride, count as an atom's unless the density has a maximum there."], "structure": {"cell": {"a": 5.305, "b": 7.133, "c": 8.69, "beta": 99.55}, "sites": [["Y", "2e", 0.1438, 0.25, 0.0479], ["Y", "2e", 0.7863, 0.25, 0.6279], ["Y", "4f", 0.3225, 0.5158, 0.7451], ["Cu", "2e", 0.6321, 0.25, 0.9474], ["In", "2e", 0.2271, 0.25, 0.4165]], "relaxed_in": "r²SCAN", "starting_structure": "a calculated one from the Alexandria database"}, "values": {"mean_charges_e": {"Y": 1.22, "Cu": -2.44, "In": -2.43}, "charges_of_unlike_sites_e": {"Y1": 1.25, "Y2": 1.17, "Y3": 1.23}, "mean_basin_volumes_Å3": {"Y": 20.8, "Cu": 34.6, "In": 44.3}}, "ground_state": {"method": "r²SCAN", "program": "our DFT code", "energy_above_hull_meV_per_atom": 53, "magnetic_order": "none"}, "run_times": {"this_property": ["Our DFT code, r²SCAN single point with Bader charges (12 atoms, 288 k-points): 22 s on 16 vCPUs (AMD EPYC)."]}}